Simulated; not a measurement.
{"formula": "HgCdS2", "space_group": "Pna2_1", "property": "spontaneous polarisation and its reversal", "method": {"name": "r²SCAN+rVV10, by the Berry phase along a path from a relaxed non-polar structure, at 0 K", "program": "The DFT code, with our own scripts for that structure, the path, the branch and the barrier", "known_error": "In our tests on 22 ferroelectric phases, the polarisation at 0 K was typically 28% from the one measured at finite temperature and usually too high, by half or more in all five with barriers under 5 meV per atom. At worst it was 6.6 times the measured one in SrBi₂Ta₂O₉ and 3.5 times in Sn₂P₂S₆, or 1.9 and 2.3 times other published values, which we took up only after seeing those misses. No measurement tests the barrier or the field."}, "notes": ["The polarisation is the change from the reference, a non-polar structure halfway to the reversed crystal, on the one branch that the Berry phase follows over 7 points of a path from there to the crystal, which are interpolated and not relaxed. It is the charge that this route carries, and one that moves other atoms, or turns whole molecules, can give another size or the opposite sign.", "The reference was relaxed with its symmetry held, and is given with its own axes, origin and order of sites.", "The shifts of the crystal's sites run from the reference to the crystal, and are measured from the mean of the S atoms.", "The reference is the top of the path. Another route could be easier.", "The ideal field comes from the path's steepest slope of the energy against the polarisation, with the whole crystal turning over at once. Real crystals switch at far lower fields, by moving the walls between domains, if they don't break down first.", "The search went on to far references, which take a large shear, or a shift of over 1.2 Å for some atom or 0.56 Å as a root mean square.", "Of six far references that were found, DFT was given only the two that a learned potential, PET-OMat, chose after relaxing each itself. No value here is the potential's.", "Spin–orbit coupling, which the path leaves out, may narrow the gap along it, and if it closes the gap the polarisation doesn't hold.", "The tests that give the known error had no compound of Hg.", "The remaining notes are on the crystal's structure and ground state.", "Without spin–orbit coupling, a narrow gap in r²SCAN+rVV10 of a compound of Sb, Te, Hg or Tl can be too wide as well as too narrow."], "structure": {"cell": {"a": 7.2, "b": 8.304, "c": 6.777}, "sites": [["Hg", "4a", 0.0834, 0.1245, 0], ["Cd", "4a", 0.0838, 0.6245, 0.0002], ["S", "4a", 0.0821, 0.6237, 0.6261], ["S", "4a", 0.0844, 0.1269, 0.6224]], "relaxed_in": "r²SCAN+rVV10", "starting_structure": "a calculated one from the Alexandria database"}, "values": {"spontaneous_polarisation_μC_per_cm2": 52.8, "switching_barrier_upper_bound_meV_per_atom": 82.9, "polar_well_depth_upper_bound_meV_per_atom": 82.9, "ideal_switching_field_upper_bound_MV_per_cm": 18.1, "its_components_along_the_axes_μC_per_cm2": {"c": -52.8}, "quanta_between_branches_μC_per_cm2": {"c": 26.8}, "shifts_along_the_polarisation_Å": {"Hg": 0.84, "Cd": 0.84, "S1": -0.01, "S2": 0.01}, "reference_band_gap_eV": 0.5, "reference_energy_above_the_crystal_meV_per_atom": 82.9, "reference_structure": {"space_group": "Pnma", "cell": {"a": 7.555, "b": 5.934, "c": 8.718}, "sites": [["Hg", "4c", 0.0802, 0.25, 0.1248], ["Cd", "4c", 0.0859, 0.25, 0.6249], ["S", "4c", 0.4156, 0.25, 0.1237], ["S", "4c", 0.4177, 0.25, 0.6266]]}}, "ground_state": {"method": "r²SCAN+rVV10", "program": "dft", "energy_above_hull_meV_per_atom": 25, "magnetic_order": "none"}, "notes_on_the_results": {"notes": ["The path has a gap at every point that was calculated.", "A far one, in space group C222_1, lies 110 meV per atom above the crystal. It gives no polarisation, since it has no gap, or one under 0.15 eV, in r²SCAN+rVV10 (whose gaps are usually too narrow).", "A far one, in space group P2/c, lies 121 meV per atom above the crystal. It gives no polarisation, since it has no gap, or one under 0.15 eV, in r²SCAN+rVV10 (whose gaps are usually too narrow)."]}, "run_times": {"this_property": ["r²SCAN+rVV10 relaxation, 7 runs (16 atoms): from 10 s (48 k-points, 3 steps) to 43 s (48 k-points, 15 steps) on 16 vCPUs (AMD EPYC), summing to 2.4 min.", "r²SCAN+rVV10 single point with band energies, 8 runs (16 atoms): from 11 s (60 k-points, bands at 16 k-points) to 80 s (120 k-points, bands at 348 k-points) on 16 vCPUs (AMD EPYC), summing to 3.9 min.", "r²SCAN+rVV10 single point with Berry-phase polarisation, 7 runs (16 atoms, 80 k-points): 92 s to 2.1 min each on 4 vCPUs (AMD EPYC), summing to 14 min.", "The learned potential PET-OMat, screening of polarisation-switching paths (16 atoms, 6 paths): 54 s on 4 vCPUs (AMD EPYC).", "r²SCAN+rVV10 single point, 2 runs (16 atoms, 240 k-points): 17 to 24 s each on 16 vCPUs (AMD EPYC).", "r²SCAN+rVV10 single point (16 atoms, 90 k-points): 34 s on 4 vCPUs (AMD EPYC).", "Together these used 2.9 vCPU-hours."]}}